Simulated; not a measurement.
{"formula": "Pr2MgPdO6", "space_group": "P2_1/c", "property": "Bader charges", "method": {"name": "r²SCAN, with Bader's analysis of the density", "program": "our DFT code", "known_error": "In our tests on ten compounds of lanthanides with 4f in the core, our DFT code's charge on the lanthanide was 0.03 to 0.08 e higher than VASP's, and no other element's differed by more."}, "notes": ["A Bader charge is not an oxidation state: in a salt it's usually smaller, and in an alloy it also counts how the atoms share the space.", "Our own script averages the atoms' charges, and gives any maximum of the density on a bond between two like atoms of a non-metal or metalloid to those atoms.", "The remaining notes are on the crystal's structure and ground state.", "Pr is calculated as trivalent, with its 4f electrons held in the core, so their moment and levels are left out. Its PAW file is pslibrary's, regenerated with an added f projector that was set by agreement with VASP.", "Pr's filled 4f level can really lie above the anions' bands, and narrow the gap greatly.", "The gap in r²SCAN is usually too narrow, unless a real 4f level lies inside it."], "structure": {"cell": {"a": 5.515, "b": 5.643, "c": 9.581, "beta": 125.03}, "sites": [["Pr", "4e", 0.2619, 0.0512, 0.7497], ["Mg", "2a", 0, 0, 0], ["Pd", "2d", 0.5, 0, 0.5], ["O", "4e", 0.1675, 0.0213, 0.2529], ["O", "4e", 0.2562, 0.7058, 0.0454], ["O", "4e", 0.3427, 0.2119, 0.0463]], "relaxed_in": "r²SCAN", "starting_structure": "a calculated one from the Alexandria database"}, "values": {"mean_charges_e": {"Pr": 2.22, "Mg": 1.75, "Pd": 1.46, "O": -1.28}, "mean_basin_volumes_Å3": {"Pr": 16.5, "Mg": 4.4, "Pd": 10.4, "O": 12.4}}, "ground_state": {"method": "r²SCAN", "program": "our DFT code", "energy_above_hull_meV_per_atom": 0, "magnetic_order_without_4f_moments": "none"}, "run_times": {"this_property": ["Our DFT code, r²SCAN single point with Bader charges (20 atoms, 150 k-points): 15 s on 16 vCPUs (Intel Xeon)."]}}